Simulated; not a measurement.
{"formula": "SrY3Co", "space_group": "Pm-3m", "property": "plasma frequency and Fermi velocity", "method": {"name": "r²SCAN", "program": "The DFT code and BoltzTraP2 26.3.1", "known_error": "In our tests on 28 metals, its plasma frequencies missed the measured ones by 13% in the median and were mostly too high, most of all in the magnets Fe and FeSn, at 1.7 and 2.6 times the measured."}, "notes": ["BoltzTraP2 interpolated the bands from 35 irreducible k-points. The sums over the Fermi surface are at 300 K, without spin–orbit coupling. The plasma frequency is Drude's, unscreened. All electrons are taken to have one mean free path λ, which isn't calculated. Correlations that make electrons heavier are left out.", "These are the figures of the magnetic order that is given, and can change much with that order.", "The remaining notes are on the crystal's structure and ground state.", "r²SCAN puts the magnetic metals Cr, Fe and Co too low in energy beside many of their compounds, so one that has been made can seem unstable, most of all where that element is among its competing phases.", "r²SCAN can give a metal moments that are too large, or that the real one lacks, and can choose the wrong order."], "values": {"plasma_frequency_eV": 2.15, "rms_fermi_velocity_1e5_m_per_s": 2.45, "resistivity_times_mean_free_path_1e-16_ohm_m2": 26.9}, "structure": {"cell": {"a": 5.417}, "sites": [["Sr", "1a", 0, 0, 0], ["Y", "3c", 0, 0.5, 0.5], ["Co", "1b", 0.5, 0.5, 0.5]], "relaxed_in": "r²SCAN", "starting_structure": "a calculated one from the Alexandria database"}, "ground_state": {"method": "r²SCAN", "program": "dft", "energy_above_hull_meV_per_atom": 97, "magnetic_order": "antiferromagnetic"}, "notes_on_the_results": {"notes": ["On their own k-mesh, these sums have 0.94 states per eV and atom at the Fermi level."]}, "run_times": {"this_property": ["r²SCAN single point with band energies, 3 runs (10 atoms, 7×7×7 k-mesh, spin-polarised): from 11 s (bands at 35 k-points) to 46 s (bands at 320 k-points) on 16 vCPUs, summing to 75 s.", "BoltzTraP2, band interpolation and Boltzmann transport, 2 runs (10 atoms): 6 s (16 bands, 35 irreducible k-points) and 9 s (18 bands, 16 irreducible k-points) on 4 vCPUs (Intel Xeon).", "Together these used 21 vCPU-minutes."]}}